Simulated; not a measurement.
{"formula": "Cr4Zr3NbF24", "space_group": "Pm", "property": "refractive index and optical absorption", "method": {"name": "r²SCAN+U by independent particles, moved to HSE06's gap, without excitons, local fields, phonons or spin–orbit coupling", "program": "dft", "known_error": "We have no test on magnets, and in our tests on 54 other crystals with direct gaps over 1.2 eV, it missed the refractive index measured below the gap by 3% on average."}, "notes": ["The onsets share the error of HSE06's gap. In our tests on 44 magnetic insulators of 3d metals, HSE06 missed the measured gap, mostly an edge of absorption, by 0.7 eV on average, and was usually too wide.", "The remaining notes are on the crystal's structure and ground state.", "r²SCAN+U can choose the wrong magnetic order, or give one to a crystal that really has none."], "caution": "Some of these results are doubtful; see the notes after them.", "structure": {"cell": {"a": 5.832, "b": 8.054, "c": 11.635, "beta": 90.07}, "sites": [["Cr", "1a", 0, 0, 0], ["Cr", "1a", 0.0078, 0, 0.4993], ["Cr", "1b", 0.4998, 0.5, 0.2488], ["Cr", "1b", 0.5097, 0.5, 0.7526], ["Zr", "1a", 0.4786, 0, 0.2453], ["Zr", "1a", 0.5298, 0, 0.7526], ["Zr", "1b", 0.0296, 0.5, 0.4993], ["Nb", "1b", 0.9793, 0.5, 0.0044], ["F", "1a", 0.1925, 0, 0.1423], ["F", "1a", 0.2543, 0, 0.3805], ["F", "1a", 0.2715, 0, 0.6438], ["F", "1a", 0.3316, 0, 0.8894], ["F", "1a", 0.7396, 0, 0.3531], ["F", "1a", 0.6697, 0, 0.1067], ["F", "1a", 0.7574, 0, 0.6175], ["F", "1a", 0.8137, 0, 0.856], ["F", "1b", 0.1581, 0.5, 0.1429], ["F", "1b", 0.2053, 0.5, 0.8837], ["F", "1b", 0.3016, 0.5, 0.3882], ["F", "1b", 0.2715, 0.5, 0.6278], ["F", "1b", 0.7025, 0.5, 0.1112], ["F", "1b", 0.7437, 0.5, 0.8775], ["F", "1b", 0.8162, 0.5, 0.3676], ["F", "1b", 0.7839, 0.5, 0.6149], ["F", "2c", 0.0245, 0.2487, 0.5003], ["F", "2c", 0.4812, 0.2521, 0.2466], ["F", "2c", 0.5246, 0.252, 0.7514], ["F", "2c", 0.9824, 0.2489, 0.0026]], "relaxed_in": "r²SCAN+U (U = 1 eV on Cr)", "starting_structure": "a calculated one from the Materials Project"}, "values": {"refractive_index_at_long_wavelengths": 1.48, "electronic_permittivity": 2.19, "refractive_index_at_589_nm": 1.51, "refractive_index_at_589_nm_by_polarisation": {"along b": 1.48, "at 35° from a": 1.51, "at 35° from c": 1.53}, "birefringence_at_long_wavelengths": 0.031, "birefringence_at_589_nm": 0.048, "abbe_number": null, "onset_of_direct_absorption_at_1_per_μm_eV": 2.98, "onset_above_band_gap_eV": 0.52, "onset_of_direct_absorption_at_10_per_μm_eV": 3.1, "direct_absorption_at_589_nm_per_μm": 0, "efficiency_of_an_ideal_solar_cell_0.5_μm_thick_by_direct_absorption_percent": 2.9}, "ground_state": {"method": "r²SCAN+U", "program": "dft", "energy_above_hull_meV_per_atom": 43, "magnetic_order": "antiferromagnetic"}, "notes_on_the_results": {"notes": ["Every transition is moved up by 1.54 eV, which makes the least direct gap 2.48 eV, as in HSE06. The band gap in HSE06 is 2.46 eV, and without phonons nothing is absorbed between the two. The calculated cell, of 64 atoms, is nearly 4 copies of a smaller one, whose bands it folds together, so the least direct gap here may be an indirect gap of that smaller cell.", "The transition across r²SCAN+U's least direct gap is forbidden or nearly so: its Kane energy 2|p|²/m is under 0.01 eV. No transition at that point up to 3.0 eV higher has a mean Kane energy of 1 eV.", "Direct absorption that is under 1 per μm, but can still matter in a thick piece, begins at the least direct gap of 2.48 eV.", "Some polarisation reaches 1 per μm at 2.96 eV, but from 3.20 to 3.46 eV none does, and only at 3.53 eV do they all. The first polarisation lies at 36° from c and the last along b, 90° apart. In between, the strongest absorption falls back to 0.08 per μm, at 3.22 eV.", "Up to 9 eV, the mean ε₂, smoothed by 0.1 eV, has peaks of 0.51 at 3.1 eV, 0.27 at 4.3 eV, 0.82 at 5.4 eV and 0.67 at 6.0 eV.", "The mean index rises by 0.0303 from 656 to 486 nm, for an Abbe number of 16.8, which doesn't count, since the crystal absorbs at or near those wavelengths.", "Sunlight (AM1.5G) offers 6.8 mA/cm² above the band gap of 2.46 eV, of which a film 500 nm thick on a mirror, with no reflection at its front, absorbs 1.5. With only the radiative loss of a perfect absorber with that gap, a film's efficiency would be 2.9%. That is as uncertain as the absorption near the edge.", "The shift exceeds the gap that it corrects, so the strength of the absorption near the edge is uncertain. Where that absorption is strong, the index is uncertain too, even at long wavelengths. In a magnet one shift for all transitions is crude, and those within an ion's own shell, which colour many such crystals, are missing.", "A weaker band lies below the main absorption, and the onset at 1 per μm may be either's.", "The remaining notes are on the crystal's structure and ground state.", "The lowest calculated mixture of competing phases rests on the fitted energy of Cr, with which that metal's compounds are usually off by 0.1 eV for each of its atoms, and seldom by over 0.3. Alloys and other metal-rich compounds of Cr are left out in r²SCAN+U, and one of them might lower the mixture.", "The crystal has moments on Nb, which has no U, and in our tests on such compounds the gap in r²SCAN+U was typically a third of HSE06's."]}, "run_times": {"this_property": ["HSE06 single point with band energies (64 atoms, 4 k-points, bands at 7 k-points, spin-polarised): 4.1 min on 32 vCPUs (AMD EPYC).", "r²SCAN+U single point with independent-particle optics (64 atoms, 48 k-points, 24-point k-mesh for the optics, 571 bands, k·p interpolation between the k-points, spin-polarised): 8.1 min on 16 vCPUs (AMD EPYC).", "r²SCAN+U single point with independent-particle optics (64 atoms, 48 k-points, 1 k-point for the optics, 165 empty bands, spin-polarised): 21 min on 16 vCPUs (AMD EPYC).", "Together these used 10 vCPU-hours."]}}